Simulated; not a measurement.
{"formula": "C26H39Cl2DyN2O4", "space_group": "C2", "property": "Bader charges", "method": {"name": "r²SCAN+rVV10, with Bader's analysis of the density", "program": "our DFT code", "known_error": "In our tests on ten compounds of lanthanides with 4f in the core, our DFT code's charge on the lanthanide was 0.03 to 0.08 e higher than VASP's, and no other element's differed by more."}, "notes": ["Sites are numbered by element in the order of the structure's list, and are given only where an element's atoms differ by 0.05 e or more.", "A Bader charge is not an oxidation state: in a salt it's usually smaller, and in an alloy it also counts how the atoms share the space.", "Our own script averages the atoms' charges, and gives any maximum of the density on a bond between two like atoms of a non-metal or metalloid to those atoms.", "The remaining notes are on the crystal's structure and ground state.", "Dy is calculated as trivalent, with its 4f electrons held in the core, so their moment and levels are left out. Its PAW file is pslibrary's, regenerated with an added f projector that was set by agreement with VASP.", "The gap in r²SCAN+rVV10 is usually too narrow, but the 4f levels that are left out, above all Pr's and Tb's, can really lie inside a wide gap, and make the real one narrower still."], "values": {"mean_charges_e": {"N": -1.29, "H": 0.03, "Dy": 2.15, "C": 0.21, "O": -1.13, "Cl": -0.76}, "charges_of_unlike_sites_e": {"H1": 0.06, "H2": 0.03, "H3": 0.01, "H4": 0.03, "H5": 0.01, "H6": 0.01, "H7": 0.08, "H8": 0.01, "H9": 0.06, "H10": -0.02, "H11": 0.01, "H12": 0.01, "H13": 0.01, "H14": 0.02, "H15": 0.01, "H16": 0.08, "H17": 0.06, "H18": 0.02, "H19": 0.03, "H20": 0.06, "C1": -0.03, "C2": -0.23, "C3": 0.45, "C4": -0.03, "C5": -0.05, "C6": 1.25, "C7": 0.0, "C8": -0.03, "C9": -0.02, "C10": 0.42, "C11": 0.36, "C12": 0.4, "C13": 0.0, "C14": 0.06}, "mean_basin_volumes_Å3": {"N": 13.4, "H": 6.6, "Dy": 14.4, "C": 8.7, "O": 13.6, "Cl": 35.6}}, "structure": {"cell": {"a": 10.974, "b": 14.4, "c": 8.363, "beta": 94.62}, "sites": [["N", "4c", 0.1002, -0.0028, 0.7703], ["H", "2a", 0, 0.6282, 0], ["H", "4c", 0.017, 0.1866, 0.3652], ["H", "4c", 0.033, 0.5199, 0.1816], ["H", "4c", 0.0685, 0.2818, 0.2557], ["H", "4c", 0.0586, 0.6516, 0.3797], ["H", "4c", 0.0688, 0.3758, 0.6198], ["H", "4c", 0.0957, 0.713, 0.7857], ["H", "4c", 0.0943, 0.325, 0.9888], ["H", "4c", 0.1036, 0.9491, 0.4285], ["H", "4c", 0.1134, 0.4358, 0.3002], ["H", "4c", 0.1189, 0.0894, 0.577], ["H", "4c", 0.1204, 0.5701, 0.5214], ["H", "4c", 0.1467, 0.2803, 0.5441], ["H", "4c", 0.163, 0.466, 0.11], ["H", "4c", 0.2017, 0.6721, 0.4868], ["H", "4c", 0.2122, 0.2397, 1.0203], ["H", "4c", 0.2375, 0.3882, 0.8153], ["H", "4c", 0.2231, 0.6201, 0.2019], ["H", "4c", 0.2094, 0.777, 0.2345], ["H", "4c", 0.2379, 0.4366, 0.518], ["Dy", "2a", 0, 0.0662, 0], ["C", "2a", 0, 0.7033, 0], ["C", "2a", 0, 0.899, 0], ["C", "4c", 0.0129, 0.2436, 0.7142], ["C", "4c", 0.0509, 0.8482, 0.8799], ["C", "4c", 0.0527, 0.7511, 0.878], ["C", "4c", 0.1006, 0.9073, 0.7597], ["C", "4c", 0.1093, 0.3084, 0.651], ["C", "4c", 0.1245, 0.4933, 0.217], ["C", "4c", 0.1432, 0.6187, 0.4279], ["C", "4c", 0.15, 0.2737, 0.9307], ["C", "4c", 0.1689, 0.0326, 0.6393], ["C", "4c", 0.1738, 0.9481, 0.5285], ["C", "4c", 0.2096, 0.3165, 0.7908], ["C", "4c", 0.2053, 0.5696, 0.2953], ["O", "4c", 0.0701, 0.2028, 0.8584], ["O", "4c", 0.1485, 0.87, 0.6322], ["Cl", "4c", 0.2061, 0.0769, 0.1782]], "relaxed_in": "r²SCAN+rVV10", "starting_structure": "a measured one from the Crystallography Open Database"}, "ground_state": {"method": "r²SCAN+rVV10", "program": "our DFT code", "energy_above_hull_meV_per_atom": 180, "magnetic_order_without_4f_moments": "none"}, "notes_on_the_results": {"notes": ["The remaining notes are on the crystal's structure and ground state.", "Its volume ends 6% smaller than in the measured structure from which it began. The calculation leaves out thermal and zero-point expansion."]}, "run_times": {"this_property": ["Our DFT code, r²SCAN+rVV10 single point with Bader charges (74 atoms, 64 k-points): 73 s on 16 vCPUs (Intel Xeon)."]}}